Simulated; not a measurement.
{"formula": "CrP4O12", "space_group": "C2/c", "property": "band gap and magnetic moments under pressure", "method": {"name": "r²SCAN+U (U = 1 eV on Cr), from cells of slightly less and more volume with the shape and atoms relaxed, at 0 K", "program": "dft", "known_error": "In our tests of r²SCAN on nine mostly stiff crystals without moments, the gap's dE/d ln V was on average 1.0 eV from the measured one and its dE/dP 7 meV per GPa, though a soft crystal's error per GPa can be many times that, and those tests say nothing of a magnet's slopes."}, "notes": ["The remaining notes are on the crystal's structure and ground state.", "r²SCAN+U can choose the wrong magnetic order, or give one to a crystal that really has none."], "caution": "Some of these results are doubtful; see the notes after them.", "structure": {"cell": {"a": 9.275, "b": 13.602, "c": 7.417, "beta": 112.25}, "sites": [["Cr", "4e", 0, 0.1335, 0.25], ["P", "8f", 0.0565, 0.3349, 0.0975], ["P", "8f", 0.1364, 0.078, 0.6966], ["O", "4e", 0, 0.3909, 0.25], ["O", "4e", 0, 0.8753, 0.25], ["O", "8f", 0.059, 0.3435, 0.6005], ["O", "8f", 0.1208, 0.0316, 0.1856], ["O", "8f", 0.1122, 0.2326, 0.1805], ["O", "8f", 0.1438, 0.1269, 0.5188], ["O", "8f", 0.2131, 0.3939, 0.123]], "relaxed_in": "r²SCAN+U (U = 1 eV on Cr)", "starting_structure": "a calculated one from the Alexandria database"}, "values": {"gap_slope_with_pressure_meV_per_GPa": -47.0, "gap_slope_with_log_volume_eV": 0.83, "least_direct_gap_slope_with_log_volume_eV": 0.8, "log_moment_slope_with_log_volume": 0.75, "hydrostatic_bulk_modulus_GPa": 17.7}, "ground_state": {"method": "r²SCAN+U", "program": "dft", "energy_above_hull_meV_per_atom": 74, "band_gap_eV": 0.18, "magnetic_order": "ferromagnetic"}, "notes_on_the_results": {"notes": ["With 1% less and more volume (steps of 0.01 in ln V), and the shape and atoms relaxed, in the same magnetic order, the pressure changes by +0.18 and −0.17 GPa, which is a bulk modulus of 17.7 GPa. Each 1% of volume changes a by 0.19%, b by 0.28% and c by 0.45%, and the angles too.", "The r²SCAN+U gap changes by −8 meV when squeezed and by +9 meV when stretched, so dE/d ln V is 0.83 eV and dE/dP is −47.0 meV per GPa.", "The least direct gap changes by −8 meV when squeezed and by +8 meV when stretched, so its dE/d ln V is 0.80 eV and its dE/dP is −45.5 meV per GPa.", "The integral of the spin density's size, which is 0.19 μB per atom, changes by −0.75% when squeezed and by +0.75% when stretched, so d ln m/d ln V is 0.75. The net moment doesn't change.", "Its elastic constants didn't settle whether the structure is mechanically stable, and these results are for it with its symmetry kept.", "A slope of under 1 eV in the volume is within the method's error, so even its sign is unsure.", "The remaining notes are on the crystal's structure and ground state.", "In our tests on oxides of tetravalent or pentavalent Cr, so narrow a gap in r²SCAN with a U was typically a quarter of HSE06's. So it may be several times too narrow, though the only one that we could set against measurement was too wide."]}, "run_times": {"this_property": ["r²SCAN+U relaxation in a fixed cell, 7 runs (34 atoms, 96 k-points, spin-polarised): from 42 s (2 steps) to 98 s (6 steps) on 16 vCPUs, summing to 8.8 min.", "r²SCAN+U single point with band energies, 3 runs (34 atoms, 96 k-points, bands at 114 k-points, spin-polarised): 62 to 67 s each on 16 vCPUs (AMD EPYC), summing to 3.2 min.", "Together these used 3.2 vCPU-hours."]}}